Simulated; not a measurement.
{"material": "I4₁md NbAs(101) on P6₃/mmc Tm(0001)", "family": "joints between two conductors", "design": {"substrate": "Tm", "film": "NbAs", "fit": 1}, "method": "One abrupt interface between two stoichiometric slabs in vacuum, at 0 K, with the film strained to the substrate. Indices are on the axes of each space group's standard setting. Each crystal was relaxed beforehand in r²SCAN+rVV10 in VASP. The learned potential PET-MAD ranked its faces and endings, and with D3 chose the arrangement, and but for magnetic metals and some other magnets set the film's thinning and inner displacements and each slab's far face, which DFT holds as they are. r²SCAN+rVV10 in our DFT code (PAW, 480 eV, dipole correction) relaxed up to 6 Å on each side of the interface, and the same atoms of each slab alone, for up to three pairs of endings. The values are those of the pair with the highest work of separation less the cost of its two cuts, which is the potential's less what the bare slabs gain in DFT.", "check_against_measurements": {"summary": "The works were compared with published values for 30 pairs. The 6 pairs of solid elements, whose values rest on estimated surface energies, were 0.27 J/m² off (root mean square), but the 24 of a metal on a carbide, nitride or boride, mostly measured as liquid drops and then raised by 28% (the median by which the solid metals' calculated surface energies exceed their liquids' measured surface tensions), were 1.3 J/m² too high on average, and their differences hardly beat predicting none (1.15 against 1.26 J/m²). The work functions of 41 faces, nearly all of elements, were 0.31 eV off, and 0.11 eV too low on average. Works between other compounds, and the distance, are unchecked. About a fifth of the library was added after this comparison: most of its magnets, ordered alloys and semimetals, every crystal of over 24 atoms, and those with Pr, Nd or a noble gas.", "properties": {"work of separation": {"bar": "missed, with an error in a change of 1.18 J/m², against a bar of 0.45 and 1.44 for predicting no change", "least_change_taken_as_resolved": "1.45 J/m²"}, "contact potential": {"bar": "missed, with an error in a change of 0.41 eV, against a bar of 0.30 and 0.82 for predicting no change", "least_change_taken_as_resolved": "0.45 eV"}}}, "known_limit": "Where our DFT code holds a lanthanide's 4f shell in the core, it uses pslibrary's PAW files with an added f projector. That projector was set by agreement with VASP, so a repeat in VASP isn't wholly independent.", "warnings": ["The 4f electrons of Tm are held in the core, as for a trivalent atom, by pslibrary's PAW files with an added f projector that was set by agreement with VASP.", "Nothing tests how far the two crystals would react in time, or whether this interface could be grown. Other faces, endings or oxygen contents can give very different values."], "substrate": {"formula": "Tm", "space_group": "P6_3/mmc", "lattice_lengths_A": [3.548, 3.548, 5.491], "face": "(0001)", "cells_in_the_ending": 1, "outer_planes_before_relaxing": "Tm, Tm at 2.7 Å", "bare_work_function_eV": 3.42}, "film": {"formula": "NbAs", "space_group": "I4_1md", "lattice_lengths_A": [3.454, 3.454, 11.718], "face": "(101)", "cells_in_the_ending": 1, "outer_planes_before_relaxing": "As, As at 0.8 Å, Nb at 1.4 Å, Nb at 2.2 Å", "on_the_relaxed_bare_face": "each element's outermost atom lies at a depth of 0.0 Å for As and 1.3 Å for Nb", "note": "The lattice lengths are the unstrained crystal's, and the bare levels the strained film's.", "bare_work_function_eV": 5.32}, "fit": "2 cells of NbAs(101) on 4 of Tm(0001), with [010] along [11-20], in 43.6 Å² and 52 atoms; the film is strained by +2.7% and +0.6% in the plane and −1.4% along its normal", "values": {"work_of_separation_J_per_m2": 3.88, "shortest_distance_across_A": 2.64, "contact_potential_eV": 1.9}, "standard_errors": {}, "definitions": {"work_of_separation_J_per_m2": "The energy to part the interface into two relaxed slabs, with the film still strained.", "shortest_distance_across_A": "The shortest distance between an atom of the substrate and one of the film.", "contact_potential_eV": "The film's work function less the substrate's, on the bare faces that join."}, "search": ["the learned potential PET-MAD, with D3's dispersion, relaxed 32 placings of 2 pairs of endings, and has a work of separation of 3.73 J/m² for this one", "Tm ends, before relaxing and in one cell of its face, in Tm, Tm at 2.7 Å", "NbAs ends, before relaxing and in one cell of its face, in As, As at 0.8 Å, Nb at 1.4 Å, Nb at 2.2 Å", "the potential has no spin, and was given Y in place of Tm"], "other_endings": ["in the same DFT with NbAs ending in As, Nb at 0.6 Å, Nb at 1.4 Å, As at 2.5 Å, which ranks 0.41 J/m² behind: contact potential +1.06 eV and work of separation 3.28 J/m², with a bare work function of 4.49 eV for NbAs and As–Tm nearest across (its joined cell's furthest atom, of Tm, moved 0.61 Å)"], "bonding": "shortest distance across 2.64 Å (As–Tm, the film's atom first); contacts within 1.17 times their covalent radii and 0.7 Å of both atoms' shortest: As–Tm 27.5 per nm² at 2.64–3.21 Å, Nb–Tm 2.3 per nm² at 3.19 Å", "structure": {"cell_A": [[3.548, 0.0, 0.0], [0.0, 12.29, 0.0], [0.0, 0.0, 38.4]], "symbols": "Tm Tm Tm Tm Tm Tm Tm Tm Tm Tm Tm Tm Tm Tm Tm Tm Tm Tm Tm Tm Nb Nb As As Nb Nb As As Nb Nb As As Nb Nb As As Nb Nb As As Nb Nb As As Nb Nb As As Nb Nb As As", "substrate_atoms": 20, "positions_from_the_learned_potential_A": [[1.77, 1.01, 6.66], [0.0, 2.05, 9.45], [1.77, 1.02, 12.35], [3.53, 2.04, 15.21], [1.75, 1.16, 18.2], [0.0, 4.08, 6.66], [1.77, 5.12, 9.45], [3.55, 4.1, 12.35], [1.75, 5.15, 15.15], [3.53, 4.19, 17.99], [1.77, 7.16, 6.66], [0.0, 8.19, 9.45], [1.77, 7.17, 12.35], [0.0, 8.2, 15.33], [1.78, 6.95, 18.21], [0.0, 10.23, 6.66], [1.77, 11.26, 9.45], [0.0, 10.24, 12.35], [1.76, 11.28, 15.33], [3.51, 10.3, 18.32], [1.75, 10.43, 31.74], [1.75, 6.55, 31.04], [3.52, 8.62, 30.77], [1.75, 11.53, 29.56], [1.75, 9.05, 28.73], [3.52, 11.95, 27.74], [3.52, 7.71, 27.31], [1.75, 10.47, 26.47], [1.75, 8.07, 25.4], [3.52, 10.95, 24.6], [3.52, 6.67, 23.97], [1.75, 9.5, 23.32], [1.75, 7.17, 22.05], [3.52, 10.09, 21.55], [1.75, 11.85, 20.64], [1.74, 8.85, 20.1], [3.52, 4.29, 31.74], [3.52, 0.4, 31.04], [1.75, 2.48, 30.77], [3.52, 5.38, 29.56], [3.52, 2.91, 28.73], [1.75, 5.8, 27.74], [1.75, 1.57, 27.31], [3.52, 4.32, 26.47], [3.52, 1.92, 25.4], [1.75, 4.79, 24.55], [1.74, 0.53, 24.01], [3.52, 3.4, 23.17], [3.52, 0.97, 22.12], [1.75, 3.94, 21.24], [3.53, 5.88, 20.49], [3.53, 2.42, 20.05]], "relaxed_positions_A": [[1.77, 1.01, 6.66], [0.0, 2.05, 9.45], [1.77, 1.02, 12.35], [3.54, 2.02, 15.06], [1.76, 1.21, 18.03], [0.0, 4.08, 6.66], [1.77, 5.12, 9.45], [3.55, 4.1, 12.35], [1.77, 5.13, 15.02], [3.54, 4.18, 17.7], [1.77, 7.16, 6.66], [0.0, 8.19, 9.45], [1.77, 7.17, 12.35], [-0.01, 8.18, 15.2], [1.76, 6.85, 18.09], [0.0, 10.23, 6.66], [1.77, 11.26, 9.45], [0.0, 10.24, 12.35], [1.77, 11.27, 15.19], [3.53, 10.32, 18.09], [1.75, 10.43, 31.47], [1.76, 6.55, 30.77], [3.53, 8.62, 30.5], [1.76, 11.53, 29.29], [1.76, 9.05, 28.46], [3.53, 11.95, 27.47], [3.53, 7.71, 27.04], [1.75, 10.47, 26.2], [1.76, 8.07, 25.13], [3.53, 10.95, 24.32], [3.53, 6.67, 23.71], [1.76, 9.5, 23.04], [1.76, 7.17, 21.79], [3.53, 10.09, 21.27], [1.76, 11.81, 20.32], [1.76, 8.85, 19.81], [3.53, 4.29, 31.47], [3.53, 0.41, 30.77], [1.76, 2.48, 30.5], [3.53, 5.39, 29.29], [3.53, 2.91, 28.46], [1.76, 5.8, 27.47], [1.76, 1.57, 27.04], [3.53, 4.32, 26.2], [3.53, 1.92, 25.13], [1.76, 4.79, 24.27], [1.76, 0.54, 23.74], [3.53, 3.39, 22.89], [3.53, 0.96, 21.82], [1.76, 3.95, 20.95], [3.53, 5.84, 20.23], [3.53, 2.44, 19.76]], "largest_force_eV_per_A": 0.024}, "run_times": ["structure search with the learned potential PET-MAD and D3 (52 atoms): 97 s on 16 vCPUs (AMD EPYC).", "r²SCAN+rVV10 relaxation of a slab in our DFT code, 5 runs (20 to 52 atoms): 64 to 679 s each on 16 vCPUs (AMD EPYC, Intel Xeon).", "r²SCAN+rVV10 single point of a slab in our DFT code, 5 runs (20 to 52 atoms): 67 to 276 s each on 16 vCPUs (Intel Xeon)."]}